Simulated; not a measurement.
{"formula": "ZnNiFe4O8", "space_group": "R3m", "property": "Bader charges", "method": {"name": "r²SCAN+U (U = 2.4 eV on Ni and 2.5 eV on Fe), with Bader's analysis of the density", "program": "our DFT code", "known_error": "In our tests on over 100 crystals, our DFT code's and VASP's mean charges of an element differed by 0.01 e in the median, and by about 0.3 e at most, in perchlorates, where our DFT code's match a calculation with all the electrons."}, "notes": ["A Bader charge is not an oxidation state: in a salt it's usually smaller, and in an alloy it also counts how the atoms share the space.", "Our own script averages the atoms' charges, and gives any maximum of the density on a bond between two like atoms of a non-metal or metalloid to those atoms.", "The remaining notes are on the crystal's structure and ground state.", "In our tests on oxides, the gap in r²SCAN with a U missed measured ones by 0.5 eV on average, and was about as often too wide as too narrow.", "r²SCAN+U can choose the wrong magnetic order, or give one to a crystal that really has none.", "With a U, an order of the d orbitals can distort a crystal far more than it really does."], "caution": "The crystal's structure or ground state is in some doubt; see the notes after the results.", "values": {"mean_charges_e": {"Zn": 1.35, "Ni": 1.34, "Fe": 1.91, "O": -1.29}, "mean_basin_volumes_Å3": {"Zn": 10.8, "Ni": 11.1, "Fe": 7.5, "O": 12.4}}, "structure": {"cell": {"a": 5.955, "c": 14.742}, "sites": [["Zn", "3a", 0, 0, 0], ["Ni", "3a", 0, 0, 0.2526], ["Fe", "3a", 0, 0, 0.6242], ["Fe", "9b", 0.167, 0.833, 0.4586], ["O", "3a", 0, 0, 0.3871], ["O", "3a", 0, 0, 0.8654], ["O", "9b", 0.1532, 0.8468, 0.7109], ["O", "9b", 0.1782, 0.8218, 0.2043]], "relaxed_in": "r²SCAN+U (U = 2.4 eV on Ni and 2.5 eV on Fe)", "starting_structure": "a calculated one from the Materials Project"}, "ground_state": {"method": "r²SCAN+U", "program": "our DFT code", "energy_above_hull_meV_per_atom": 61, "magnetic_order": "ferrimagnetic"}, "notes_on_the_results": {"notes": ["The remaining notes are on the crystal's structure and ground state.", "The crystal's structure is within 0.1 Å of space group F-43m.", "The crystal's relaxation began in space group F-43m with 14 atoms in the primitive cell, and didn't keep that symmetry.", "Another structure of this formula, one from the Materials Project in space group R3m, lies 54 meV per atom below the crystal.", "In rougher runs, whose k-points may differ, another magnetic order lies only 1.6 meV per Ni or Fe atom above the one that is given, and has a gap in r²SCAN+U that is about 0.4 eV wider."]}, "run_times": {"this_property": ["Our DFT code, r²SCAN+U single point with Bader charges (14 atoms, 400 k-points, spin-polarised): 25 s on 16 vCPUs (AMD EPYC)."]}}